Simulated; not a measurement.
{"formula": "BaCu2S2", "space_group": "I4_1/amd", "property": "Bader charges", "method": {"name": "r²SCAN, with Bader's analysis of the density", "program": "our DFT code", "known_error": "In our tests on over 100 crystals, our DFT code's and VASP's mean charges of an element differed by 0.01 e in the median, and by about 0.3 e at most, in perchlorates, where our DFT code's match a calculation with all the electrons."}, "notes": ["A Bader charge is not an oxidation state: in a salt it's usually smaller, and in an alloy it also counts how the atoms share the space.", "Our own script averages the atoms' charges, and gives any maximum of the density on a bond between two like atoms of a non-metal or metalloid to those atoms.", "The remaining notes are on the crystal's structure and ground state.", "r²SCAN puts Cu's and Ag's filled d levels too high, so such a compound's gap is typically 0.6 to 1.1 eV too narrow, and can close."], "values": {"mean_charges_e": {"Ba": 1.49, "Cu": 0.36, "S": -1.1}, "mean_basin_volumes_Å3": {"Ba": 27.0, "Cu": 20.2, "S": 28.8}}, "structure": {"origin_choice": 2, "cell": {"a": 6.396, "c": 12.222}, "sites": [["Ba", "4a", 0, 0.75, 0.125], ["Cu", "8d", 0, 0, 0.5], ["S", "8e", 0, 0.25, 0.1337]], "relaxed_in": "r²SCAN", "starting_structure": "a guess, made by putting other elements into another crystal's structure, and relaxing or resizing it with learned potentials"}, "ground_state": {"method": "r²SCAN", "program": "our DFT code", "energy_above_hull_meV_per_atom": 49, "magnetic_order": "none"}, "notes_on_the_results": {"notes": ["The remaining notes are on the crystal's structure and ground state.", "The crystal lies 49 meV per atom above another structure of this formula, one from our own calculations in space group P2_1/c.", "Another structure of this formula, a measured one (COD 1521193) in space group Pnma, lies 39 meV per atom below the crystal."]}, "run_times": {"this_property": ["Our DFT code, r²SCAN single point with Bader charges (10 atoms, 147 k-points): 14 s on 4 vCPUs (AMD EPYC)."]}}